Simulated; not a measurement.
{"formula": "La3Pd4Ag2", "space_group": "C2/m", "property": "relaxed structure and formation energy", "method": {"name": "r²SCAN", "program": "dft", "known_error": "On alloys and other crystals with few anions or none in our tests, it missed measured formation enthalpies by 0.05 eV per atom and volumes by 1.5% on average. Its competing phases and elements may have used any of our builds. Put on one zero, their energies agreed within 0.13 meV per atom in nine of ten, but about one magnetic run in fifty ended in another state."}, "notes": ["The hull is built from a list of measured and predicted phases of these elements, in the same method. Most of those were relaxed by a learned potential and then loosely by DFT, which in a few left the potential's cell as it was.", "In our tests the cohesive energies of 22 transition metals missed by 0.4 eV per atom on average, and a compound carries its elements' errors in proportion.", "The states at the Fermi level are averaged over about 0.1 eV.", "A label such as La1 counts that element's sites, in the structure's order.", "The formation energy is relative to double hcp La, fcc Pd (ferromagnetic in r²SCAN, unlike the real metal; the moments lower that metal by about 10 meV per Pd atom) and fcc Ag.", "Our list of phases has no other structure of this formula, so none was compared."], "values": {"formation_energy_eV_per_atom": -0.657, "energy_above_hull_meV_per_atom": 53, "cohesive_energy_eV_per_atom": 4.43, "band_gap_eV": 0.0, "states_at_fermi_level_per_eV_per_atom": 0.43, "unenhanced_sommerfeld_coefficient_mJ_per_K2_per_mol_of_atoms": 1.0, "density_g_per_cm3": 8.5, "volume_Å3_per_atom": 22.96, "magnetic_order": "none", "dimensions_of_bonding": 3, "is_polar": false, "nearest_neighbours_Å": {"Pd–Ag": 2.7, "La–Pd": 2.98}, "neighbours": {"La1": "8 Pd (4 at 3.14, 2 at 3.38 and 2 at 3.71 Å), 4 Ag at 3.57 Å and 2 La at 3.94 Å", "La2": "7 Pd at 2.98 to 3.20 Å, 4 Ag (2 at 3.24, 1 at 3.39 and 1 at 3.52 Å) and 2 La at 3.60 and 3.94 Å", "Pd1": "3 Ag (2 at 2.70 and 1 at 2.93 Å), 1 Pd at 2.73 Å and 5 La (2 at 3.06, 2 at 3.20 and 1 at 3.38 Å)", "Pd2": "1 Ag at 2.75 Å, 2 Pd at 2.78 Å and 6 La (5 at 2.98 to 3.14 and 1 at 3.71 Å)", "Ag": "4 Pd (2 at 2.70, 1 at 2.75 and 1 at 2.93 Å), 6 La at 3.24 to 3.57 Å and 2 Ag at 3.41 Å"}, "lowest_mixture_of_other_formulas": [{"formula": "LaPdAg", "space_group": "Pnma", "share_of_atoms": 0.667, "formation_energy_eV_per_atom": -0.636, "structure_is_by_analogy": true}, {"formula": "La3Pd5", "space_group": "Fdd2", "share_of_atoms": 0.222, "formation_energy_eV_per_atom": -0.879, "structure_is_by_analogy": true}, {"formula": "LaPd3", "space_group": "Pm-3m", "share_of_atoms": 0.111, "formation_energy_eV_per_atom": -0.82, "structure_is_from": "the Materials Project"}], "energy_above_that_mixture_meV_per_atom": 53}, "structure": {"cell": {"a": 11.788, "b": 4.344, "c": 8.97, "beta": 115.9}, "sites": [["La", "2a", 0, 0, 0], ["La", "4i", 0.3627, 0, 0.3037], ["Pd", "4i", 0.0653, 0, 0.4065], ["Pd", "4i", 0.2926, 0, 0.9422], ["Ag", "4i", 0.3278, 0, 0.6591]], "relaxed_in": "r²SCAN", "before_relaxation": {"source": "a calculated one from the Alexandria database", "space_group": "C2/m", "cell": {"a": 11.838, "b": 4.396, "c": 8.99, "beta": 116.32}, "sites": [["La", "2a", 0, 0, 0], ["La", "4i", 0.3619, 0, 0.3042], ["Pd", "4i", 0.0614, 0, 0.4013], ["Pd", "4i", 0.2919, 0, 0.9415], ["Ag", "4i", 0.3269, 0, 0.657]]}}, "notes_on_the_results": {"notes": ["DFT reaches this structure both by itself and after a learned potential has taken the relaxation's first steps. No distortion of lower symmetry was looked for, except any that an order of spins or orbitals brings, so the crystal may be unstable against one.", "No lower state came from starting with parallel or opposed spins."]}, "run_times": {"relaxation_and_ground_state": ["The learned potential PET-MAD, first guess at the structure, which DFT may not use (9 atoms): 10 s on 4 vCPUs (AMD EPYC).", "r²SCAN single point, 5 runs (9 atoms): from 15 s (180 k-points, light settings) to 19 s (48 k-points, spin-polarised) on 4 vCPUs (AMD EPYC), summing to 82 s.", "r²SCAN single point, 9 runs: from 9 s (9 atoms, 180 k-points, spin-polarised, light settings) to 37 s (18 atoms, 96 k-points, spin-polarised, light settings) on 16 vCPUs (AMD EPYC), summing to 2.8 min.", "r²SCAN relaxation (9 atoms, 240 k-points, 7 steps): 23 s on 16 vCPUs (AMD EPYC).", "r²SCAN relaxation (9 atoms, 72 k-points, 4 steps): 18 s on 4 vCPUs (AMD EPYC).", "r²SCAN single point with band energies (9 atoms, 240 k-points, bands at 264 k-points): 18 s on 16 vCPUs (AMD EPYC).", "Together these used 62 vCPU-minutes."]}}